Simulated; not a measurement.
{"formula": "CaLaTe2", "space_group": "P4/mmm", "property": "Bader charges", "method": {"name": "r²SCAN+rVV10, with Bader's analysis of the density", "program": "our DFT code", "known_error": "In our tests on over 100 crystals, our DFT code's and VASP's mean charges of an element differed by 0.01 e in the median, and by about 0.3 e at most, in perchlorates, where our DFT code's match a calculation with all the electrons."}, "notes": ["A Bader charge is not an oxidation state: in a salt it's usually smaller, and in an alloy it also counts how the atoms share the space.", "Our own script averages the atoms' charges, and gives any maximum of the density on a bond between two like atoms of a non-metal or metalloid to those atoms.", "Electrons between the atoms, as in an electride, count as an atom's unless the density has a maximum there.", "The values leave out spin–orbit coupling."], "structure": {"cell": {"a": 4.528, "c": 6.426}, "sites": [["Ca", "1a", 0, 0, 0], ["La", "1d", 0.5, 0.5, 0.5], ["Te", "1b", 0, 0, 0.5], ["Te", "1c", 0.5, 0.5, 0]], "relaxed_in": "r²SCAN+rVV10", "starting_structure": "a calculated one from the Alexandria database"}, "values": {"mean_charges_e": {"Ca": 1.44, "La": 1.54, "Te": -1.49}, "mean_basin_volumes_Å3": {"Ca": 15.2, "La": 24.3, "Te": 46.1}}, "ground_state": {"method": "r²SCAN+rVV10", "program": "our DFT code", "energy_above_hull_meV_per_atom": 36, "magnetic_order": "none"}, "run_times": {"this_property": ["Our DFT code, r²SCAN+rVV10 single point with Bader charges (4 atoms, 1,694 k-points): 27 s on 4 vCPUs (AMD EPYC)."]}}